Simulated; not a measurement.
{"formula": "ZrMnPd6", "space_group": "P4/mmm", "property": "magnetic ground state among collinear orders", "method": {"name": "r²SCAN", "program": "dft", "known_error": "On metals of V to Ni other than oxides and halides in our tests, it told rightly whether a magnet has a net moment or is an antiferromagnet in 82 of 96, made strong magnets' net moments 14% too large on average, and gave moments to 13 of 22 that have no magnetic order. Its competing phases and elements may have used one too. Put on one zero, their energies agreed within 0.13 meV per atom in nine of ten, but about one magnetic run in fifty ended in another state."}, "notes": ["The moments are spins alone, and a site's is that within a sphere whose radius is about 0.4 of its atom's shortest bond.", "A label such as Pd2 counts that element's sites, in the structure's order.", "r²SCAN can give a metal moments that are too large, or that the real one lacks, and can choose the wrong order."], "caution": "Some of these results are doubtful; see the notes after them.", "structure": {"cell": {"a": 3.959, "c": 7.894}, "sites": [["Zr", "1a", 0, 0, 0], ["Mn", "1b", 0, 0, 0.5], ["Pd", "1c", 0.5, 0.5, 0], ["Pd", "1d", 0.5, 0.5, 0.5], ["Pd", "4i", 0, 0.5, 0.2525]], "relaxed_in": "r²SCAN", "starting_structure": "a calculated one from the Alexandria database"}, "values": {"magnetic_order": "antiferromagnetic", "kind_of_order_is_decided_in_this_method": false, "net_moment_μB_per_formula_unit": 0.0, "site_moments_μB": {"Mn": [4.26, -4.26], "Pd2": [0.07, -0.07], "Pd3": [0.06, -0.06]}, "list_of_orders": [{"order": "the ground state's order (spins opposed in none of the Mn–Mn pairs at 3.96 Å and all at 7.91 Å)", "energy_meV_per_magnetic_atom": -4.1}, {"order": "spins opposed in none of the Mn–Mn pairs at 3.96 Å and half at 7.91 Å", "energy_meV_per_magnetic_atom": -3.7}, {"order": "parallel spins", "energy_meV_per_magnetic_atom": 0}, {"order": "spins opposed in 1/4 of the Mn–Mn pairs at 3.96 Å and none at 7.91 Å", "energy_meV_per_magnetic_atom": 9.0}, {"order": "spins opposed in all of the Mn–Mn pairs at 3.96 Å and all at 7.91 Å", "energy_meV_per_magnetic_atom": 47}]}, "ground_state": {"method": "r²SCAN", "program": "dft", "energy_above_hull_meV_per_atom": 1}, "notes_on_the_results": {"notes": ["By their coarse meshes of k-points, the list's energies can be several meV off.", "The magnetic order is undecided, since the lowest states are too close to rank with confidence. One of them has a net moment of 4.6 μB per formula unit, and the values are for another. Spins are parallel out to 5.60 Å, and opposed in all of the Mn–Mn pairs at 7.89 Å and in none at 7.92 Å. The spins form alternating (001) layers, 7.9 Å apart.", "This is the lowest state found from eight collinear starts. The list's distances and energies, per Mn, are from rougher runs with fewer k-points, on the structure relaxed from parallel spins. With the two compared states relaxed and with the full k-points, this state lies 1.8 meV per Mn below parallel spins. The list leaves out further states, from +13.5 up."]}}